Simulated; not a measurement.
{"formula": "ScHf2P3", "space_group": "Pnma", "property": "electric field gradients and quadrupole couplings", "method": {"name": "r²SCAN", "program": "dft", "known_error": "In our tests on 74 crystals, 83 quadrupole couplings of various elements lay typically 10% from the measured ones, and within 25% four times in five, though small ones can be far off."}, "notes": ["The gradients are for atoms at rest. Vzz is the tensor's principal value of largest size. A coupling is the size of eQVzz/h, for the isotope's tabulated quadrupole moment Q (Stone, IAEA, INDC(NDS)-0833, 2021). A site's number counts its element's sites in the structure's order.", "Spin–orbit coupling is left out, which can move the gradients at and beside Hf. In our tests it moved some heavy elements' by next to nothing, and Bi's in Bi₂Se₃ by over half."], "caution": "Some of these results are doubtful; see the notes after them.", "structure": {"cell": {"a": 7.419, "b": 5.25, "c": 11.125}, "sites": [["Sc", "4c", 0.1254, 0.25, 0.0815], ["Hf", "4c", 0.124, 0.25, 0.7515], ["Hf", "4c", 0.125, 0.25, 0.4169], ["P", "4c", 0.3727, 0.25, 0.5841], ["P", "4c", 0.3751, 0.25, 0.2502], ["P", "4c", 0.3762, 0.25, 0.9161]], "relaxed_in": "r²SCAN", "starting_structure": "a calculated one from the Alexandria database"}, "values": {"sites": {"Sc": {"Vzz_1e21_V_per_m2": -0.44, "asymmetry": 0.07, "Vzz_axis": "along b (towards a neighbouring P)", "isotope": "45Sc", "quadrupole_coupling_size_MHz": 2.32, "highest_NQR_line_MHz": 0.498}, "Hf1": {"Vzz_1e21_V_per_m2": -2.66, "asymmetry": 0.47, "isotope": "177Hf", "quadrupole_coupling_size_MHz": 217, "highest_NQR_line_MHz": 45.4}, "Hf2": {"Vzz_1e21_V_per_m2": -1.81, "asymmetry": 0.35, "isotope": "177Hf", "quadrupole_coupling_size_MHz": 147, "highest_NQR_line_MHz": 31.2}, "P1": {"Vzz_1e21_V_per_m2": null}, "P2": {"Vzz_1e21_V_per_m2": null}, "P3": {"Vzz_1e21_V_per_m2": null}}}, "ground_state": {"method": "r²SCAN", "program": "dft", "energy_above_hull_meV_per_atom": 28, "magnetic_order": "none"}, "notes_on_the_results": {"notes": ["In 10²¹ V/m², Vzz comes out as +0.14 (asymmetry 0.80) at P1, −0.09 (asymmetry 0.13) at P2 and +0.16 (asymmetry 0.63) at P3. That isn't given as a value, since it changes much with the k-points.", "At Sc, a coarser mesh of k-points changes the gradient by 6%.", "At Hf1 and Hf2, a coarser mesh of k-points may change the gradient by up to a quarter, or by 0.04 × 10²¹ V/m² where it is small."]}, "run_times": {"this_property": ["r²SCAN single point with electric field gradients, 2 runs (24 atoms): 32 s (210 k-points) and 58 s (432 k-points) on 16 vCPUs (Intel Xeon)."]}}